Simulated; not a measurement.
{"what": "Decomposition of CH3CH(CH3)CH2CH(CH3)CH3 in the gas", "formula": "C7H16", "abbreviations": {"CH3CH(CH2)CH3": "isobutyl, C4H9"}, "about": "The first step by which one uncharged molecule falls into two, in the gas, which competes with atomic layer deposition. Routes of several steps, chains of radicals, reactions between molecules and those on surfaces weren't searched, and any of them can be far faster. The molecule is a precursor, a co-reactant or a possible by-product of a cycle that deposits a conductor, and may never have been made. Formulas show which atoms are joined, and no multiple bonds.", "method": {"program": "The DFT code, in Gaussian basis sets, with all electrons and scalar relativity (X2C), but for the values that are marked as in plane waves.", "search": "The learned potential OrbMol-v2 searched each species' shapes, conformers and spins. It also ranked the breaking of every bond outside a ring, and the usual eliminations, in which an atom or group moves through a ring of up to six to another that then leaves. It sought the saddles of up to six with low products. DFT followed the loss of each ligand from a metal, and what the potential found likeliest of the rest. Retro-ene steps, those that break two bonds of a ring, and most within one alkyl group weren't searched.", "structures": "The lowest few forms of each low spin, and the saddles, were relaxed in PBE0-D3(BJ), which also gave the harmonic vibrations. That used x2c-TZVPPall on C and H, and the energies' basis on other atoms.", "energies": "Single points on those structures, each with a search for lower electronic states, in x2c-TZVPPall (quadruple zeta from K on) with added diffuse functions, and with no counterpoise correction. Open shells are unrestricted, and so is a singlet where that lowers it. Each species has the spin that is lowest in ωB97M-V, which is the main method, and a saddle has the molecule's. ωB97M(2) is a double hybrid, which can fail badly for a partly filled d shell.", "CCSD(T)": "On restricted Hartree–Fock orbitals, in x2c-TZVPPall, plus MP2's change on going to x2c-QZVPPall with added diffuse functions. Hf to Hg instead have cc-pwCVTZ-PP and cc-pwCVQZ-PP, with core potentials. The valence is correlated, with any shells just under it. It isn't extrapolated to a complete basis.", "plane_waves": "Four functionals that are used on metals' surfaces are shown for comparison, and enter no rate. They are PAW single points on the same structures and spins, with 10 Å or more between periodic images, and cutoffs centred on 510 or 570 eV. RPBE has no dispersion, and optB88-vdW is close kin to rev-vdW-DF2, so their agreement shows little.", "thermal_terms": "An ideal gas of rigid rotors with unscaled harmonic vibrations, in one conformer. The entropy of modes under about 100 cm⁻¹ is damped by Grimme's formula. All the methods share these terms, and the spin–orbit shift.", "charges_and_bond_orders": "Intrinsic charges come from the DFT code's own form of intrinsic atomic orbitals, and bond orders are Wiberg–Mayer indices in similar orbitals.", "rates": "A channel with a saddle has transition-state theory's rate, with no tunnelling. One without is a rough ceiling, as no path was calculated: the equilibrium constant, times the rate at which its products would rejoin at every collision of hard spheres 5 Å across. That ceiling and kT/h cap every channel. A barrier to rejoining, a change of spin or the need to line up can make the real rate lower by powers of ten. Each is then slowed to 100 Pa of N2 by Lindemann and Hinshelwood's formula, with strong collisions and harmonic states. They're forward rates alone, and an error of 10 kJ/mol changes one 8-fold at 300 °C. The shared entropies' error can be tenfold too, and isn't in the spread."}, "check_against_measurements": "On 36 measured main-group bond enthalpies (nearly all to H, halogens or alkyls, and none of them to Ga or In), ωB97M-V is off by a mean of 10 kJ/mol (3.1%), and passes the marks that were set beforehand. Against 5 measured rates of silanes' and aluminium alkyls' eliminations at high pressure, the rates were off by a mean factor of 18.1 in ωB97M-V, 19.8 in PBE0-D3(BJ) and 86.0 in r²SCAN-D4. As free-energy barriers, in ωB97M-V, 8 differences between them of over 0.2 eV (0.68 on average) were 29% off, and 100% had the right sign. So ωB97M-V missed our pass mark (tenfold, with differences under 50% off and 85% right in sign). No transition metal's rate was checked, nor the slowing at low pressure.", "searched": {"starts_of_the_molecule": 32, "channels_ranked_by_the_learned_potential": 7, "saddles_sought": 2, "saddles_that_it_found": 2}, "channels": [{"reaction": "CH3CH(CH3)CH2CH(CH3)CH3 → CH3CH(CH2)CH3 + CH3CHCH3", "how": "a covalent bond breaks", "products_less_the_molecule": {"enthalpy_at_298_K_kJ_per_mol": {"ωB97M-V": 361.2, "PBE0-D3(BJ)": 343.3, "r²SCAN-D4": 317.9, "ωB97M(2)": 369.1, "CCSD(T)": 363.1}, "agreement": "They agree on its sign, and span 51 kJ/mol, or 14% of ωB97M-V's.", "the_same_in_plane_waves": {"rev-vdW-DF2": 345.3, "r²SCAN+rVV10": 320.2, "optB88-vdW": 339.3, "RPBE": 292.3}, "PBE0-D3(BJ)_entropy_at_298_K_and_1_bar_J_per_mol_K": 216}, "ceiling_on_the_forward_rate_at_300_°C": {"log10_per_s_in_100_Pa_of_N2": {"ωB97M-V": -11.6, "PBE0-D3(BJ)": -10.0, "r²SCAN-D4": -7.7, "ωB97M(2)": -12.4, "CCSD(T)": -11.8}, "in_ωB97M-V": {"at_high_pressure": {"log10_per_s": -11.6, "Arrhenius_energy_kJ_per_mol": 362, "log10_of_the_prefactor_per_s": 21.4}, "log10_of_the_share_of_10_Pa_of_this_reactant_that_this_step_alone_would_split_at_equilibrium": -8.7}}}, {"reaction": "CH3CH(CH3)CH2CH(CH3)CH3 → CH3CH(CH3)CH2CHCH3 + CH3", "how": "a covalent bond breaks", "products_less_the_molecule": {"enthalpy_at_298_K_kJ_per_mol": {"ωB97M-V": 365.6, "PBE0-D3(BJ)": 350.8, "r²SCAN-D4": 324.3, "ωB97M(2)": 372.1, "CCSD(T)": 364.5}, "agreement": "They agree on its sign, and span 48 kJ/mol, or 13% of ωB97M-V's.", "the_same_in_plane_waves": {"rev-vdW-DF2": 353.8, "r²SCAN+rVV10": 326.4, "optB88-vdW": 346.4, "RPBE": 309.8}, "PBE0-D3(BJ)_entropy_at_298_K_and_1_bar_J_per_mol_K": 192}, "ceiling_on_the_forward_rate_at_300_°C": {"log10_per_s_in_100_Pa_of_N2": {"ωB97M-V": -13.2, "PBE0-D3(BJ)": -11.9, "r²SCAN-D4": -9.5, "ωB97M(2)": -13.8, "CCSD(T)": -13.1}, "in_ωB97M-V": {"at_high_pressure": {"log10_per_s": -13.2, "Arrhenius_energy_kJ_per_mol": 366, "log10_of_the_prefactor_per_s": 20.1}, "log10_of_the_share_of_10_Pa_of_this_reactant_that_this_step_alone_would_split_at_equilibrium": -9.6}}}], "these_channels_together": {"conditions": "10 Pa of the vapour in 100 Pa of N2. In ωB97M-V at 300 °C the fastest is CH3CH(CH3)CH2CH(CH3)CH3 → CH3CH(CH2)CH3 + CH3CHCH3, which has only a ceiling. It's for single molecules, with no oligomer counted.", "fastest_of_them_at_300_°C": "the same in every method", "log10_of_the_ceiling_on_the_forward_rate_per_s": {"100 °C": {"ωB97M-V": -29.3, "PBE0-D3(BJ)": -26.8, "r²SCAN-D4": -23.2, "ωB97M(2)": -30.4, "CCSD(T)": -29.5}, "200 °C": {"ωB97M-V": -18.6, "PBE0-D3(BJ)": -16.6, "r²SCAN-D4": -13.8, "ωB97M(2)": -19.5, "CCSD(T)": -18.8}, "300 °C": {"ωB97M-V": -11.6, "PBE0-D3(BJ)": -10.0, "r²SCAN-D4": -7.7, "ωB97M(2)": -12.3, "CCSD(T)": -11.8}, "400 °C": {"ωB97M-V": -6.7, "PBE0-D3(BJ)": -5.3, "r²SCAN-D4": -3.4, "ωB97M(2)": -7.3, "CCSD(T)": -6.9}}, "spread_across_methods_in_powers_of_ten": {"100 °C": 7.2, "200 °C": 5.6, "300 °C": 4.7, "400 °C": 4.0}, "°C_at_which_the_ceiling_on_the_forward_rate_reaches_0.01_per_s": {"ωB97M-V": 535, "PBE0-D3(BJ)": 495, "r²SCAN-D4": 440, "ωB97M(2)": 555, "CCSD(T)": 540}, "°C_at_which_CH3CH(CH3)CH2CH(CH3)CH3 → CH3CH(CH2)CH3 + CH3CHCH3_alone_would_split_1%_of_10_Pa_of_its_reactant_at_equilibrium": {"ωB97M-V": 695, "PBE0-D3(BJ)": 645, "r²SCAN-D4": 575, "ωB97M(2)": 715, "CCSD(T)": 695}}, "species": [{"species": "CH3CH(CH3)CH2CH(CH3)CH3", "spin_in_ωB97M-V": "singlet", "in_PBE0-D3(BJ)": {"bond_lengths_Å": {"C–H": [1.09, 1.1], "C–C": [1.52, 1.53]}, "dipole_moment_D": 0.12, "highest_filled_level_eV": -8.55, "orbital_gap_eV": 8.39, "zero_point_energy_kJ_per_mol": 569.2, "entropy_at_298_K_J_per_mol_K": 384, "atoms_Å": "C 0.000 0.000 0.000; H -1.003 -0.062 -0.428; H 0.559 0.747 -0.572; H 0.485 -0.966 -0.153; C -0.059 0.386 1.471; H -0.585 -0.410 2.010; C -0.854 1.670 1.655; H -1.869 1.570 1.265; H -0.924 1.948 2.709; H -0.376 2.500 1.125; C 1.331 0.541 2.083; H 1.218 0.830 3.136; H 1.830 1.386 1.592; C 2.253 -0.673 2.017; H 2.425 -0.917 0.962; C 1.646 -1.895 2.691; H 0.722 -2.216 2.206; H 1.414 -1.682 3.739; H 2.340 -2.738 2.670; C 3.601 -0.336 2.637; H 4.060 0.526 2.147; H 4.296 -1.176 2.561; H 3.489 -0.094 3.698"}}, {"species": "CH3CH(CH2)CH3", "spin_in_ωB97M-V": "doublet", "in_PBE0-D3(BJ)": {"bond_lengths_Å": {"C–H": [1.08, 1.09, 1.1], "C–C": [1.48, 1.52]}, "atoms_Å": "C 0.000 0.000 0.000; H -0.539 0.512 0.787; H -0.554 -0.681 -0.634; C 1.479 0.079 -0.081; H 1.898 -0.704 0.575; C 1.981 -0.205 -1.493; H 1.623 0.559 -2.188; H 3.072 -0.210 -1.528; H 1.628 -1.175 -1.850; C 1.999 1.418 0.432; H 3.091 1.441 0.431; H 1.659 1.609 1.452; H 1.643 2.235 -0.199"}}, {"species": "CH3CHCH3", "spin_in_ωB97M-V": "doublet", "in_PBE0-D3(BJ)": {"bond_lengths_Å": {"C–H": [1.08, 1.09, 1.1], "C–C": [1.48]}, "atoms_Å": "C 0.000 0.000 0.000; H 0.983 -0.207 -0.439; H -0.276 -0.847 0.629; H 0.144 0.864 0.668; C -1.012 0.274 -1.046; H -2.031 -0.060 -0.892; C -0.725 1.225 -2.144; H -0.681 2.265 -1.784; H -1.482 1.189 -2.928; H 0.250 1.025 -2.601"}}, {"species": "CH3", "spin_in_ωB97M-V": "doublet", "in_PBE0-D3(BJ)": {"bond_lengths_Å": {"C–H": [1.08]}, "atoms_Å": "C 0.000 0.000 0.000; H 0.208 0.568 0.894; H -0.318 -1.029 0.076; H 0.110 0.460 -0.970"}}, {"species": "CH3CH(CH3)CH2CHCH3", "spin_in_ωB97M-V": "doublet", "in_PBE0-D3(BJ)": {"bond_lengths_Å": {"C–H": [1.08, 1.09, 1.1], "C–C": [1.48, 1.52, 1.53]}, "atoms_Å": "C 0.000 0.000 0.000; H -0.170 0.053 1.076; H 0.313 -1.032 -0.225; H -0.962 0.140 -0.505; C 0.998 0.993 -0.457; H 1.742 1.353 0.247; C 1.213 1.258 -1.899; H 0.243 1.302 -2.416; H 1.739 0.404 -2.361; C 1.998 2.533 -2.201; H 2.939 2.479 -1.639; C 1.240 3.768 -1.740; H 1.820 4.677 -1.912; H 0.998 3.714 -0.677; H 0.299 3.865 -2.290; C 2.335 2.623 -3.681; H 1.421 2.665 -4.282; H 2.912 1.757 -4.014; H 2.916 3.521 -3.902"}}], "relaxed_again_in_plane_waves": {"method": "From the same search, relaxed in rev-vdW-DF2 with the spin held, and with vibrations by finite differences. Its entropy is harmonic, at 1 bar, with softer modes raised to 50 cm⁻¹.", "species": [{"species": "CH3CH(CH3)CH2CH(CH3)CH3", "in_rev-vdW-DF2": {"spin": "singlet", "entropy_at_298_K_J_per_mol_K": 385, "wavenumbers_cm⁻¹_(imaginary_as_negative)": "61 112 172 227 228 242 256 301 336 386 410 448 460 796 803 854 901 904 911 942 943 973 1021 1066 1146 1153 1159 1161 1238 1265 1305 1314 1329 1339 1349 1352 1369 1374 1423 1435 1438 1442 1445 1452 1455 1457 1462 2891 2904 2912 2928 2928 2930 2933 2936 2990 2990 2995 2996 3003 3004 3008 3008"}}]}, "run_times": ["search over shapes, conformers and spins, with the learned potential OrbMol-v2, 5 runs (4 to 23 atoms): 16 to 61 s each on 4 vCPUs (AMD EPYC).", "rev-vdW-DF2 relaxations and vibrations in plane waves, in the DFT code (23 atoms): 1,406 s on 8 vCPUs (AMD EPYC).", "single points in four functionals in plane waves, in the DFT code, 6 runs (4 to 23 atoms): 65 to 139 s each on 8 vCPUs (AMD EPYC).", "PBE0-D3(BJ) relaxations and vibrations, in the DFT code, 2 runs (19 to 23 atoms): 52 to 94 s each on 8 vCPUs (AMD EPYC).", "single points in four functionals, with PBE0's charges and bond orders, in the DFT code, 2 runs (19 to 23 atoms): 52 to 56 s each on 8 vCPUs (AMD EPYC).", "survey of the ways to fall apart, with the learned potential OrbMol-v2 (23 atoms): 55 s on 4 vCPUs (Intel Xeon).", "CCSD(T) in a triple-zeta basis, and MP2 in a quadruple-zeta one, in the DFT code, 2 runs (19 to 23 atoms): 302 to 530 s each on 16 vCPUs (AMD EPYC, Intel Xeon).", "PBE0-D3(BJ) relaxations and vibrations, in the DFT code, 3 runs (4 to 13 atoms): 8 to 48 s each on 4 vCPUs (AMD EPYC).", "single points in four functionals, with PBE0's charges and bond orders, in the DFT code, 3 runs (4 to 13 atoms): 8 to 55 s each on 4 vCPUs (AMD EPYC).", "CCSD(T) in a triple-zeta basis, and MP2 in a quadruple-zeta one, in the DFT code, 2 runs (10 to 13 atoms): 39 to 86 s each on 8 vCPUs (AMD EPYC).", "CCSD(T) in a triple-zeta basis, and MP2 in a quadruple-zeta one, in the DFT code (4 atoms): 4 s on 4 vCPUs (AMD EPYC).", "search for a saddle point, with the learned potential OrbMol-v2, 2 runs (23 atoms): 556 to 692 s each on 4 vCPUs (AMD EPYC, Intel Xeon)."]}